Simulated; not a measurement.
{"material": "amorphous Hf₄₇Si₃₁Zr₂₂ oxynitride with 33% N", "nominal_atomic_percent": {"Hf": 17.3, "N": 20.85, "O": 42.34, "Si": 11.41, "Zr": 8.1}, "how_its_cells_were_made": "The learned potential PET-MAD-S 1.6 cooled 6 melts of about 99 atoms (starting temperature 4200 to 4400 K) at 93 to 97 K/ps, with its pressure corrected to DFT's, to 45% of their starting temperature, and then to 300 K in a few ps. VASP, in r²SCAN+rVV10 without spin, then relaxed each glass's atoms and volume at 0 K. Springs kept the hot anions from pairing. So fast a quench leaves more disorder than a real glass has, and the composition may really crystallise or unmix.", "cell": "Number 6 of 6. One cell's values scatter about the glass's.", "atoms_in_the_cell": {"Hf": 17, "N": 20, "O": 42, "Si": 11, "Zr": 8}, "structure": {"method": "A learned potential's quench, last relaxed in r²SCAN+rVV10 by our DFT code.", "cubic_cell_side_angstrom": 10.778, "positions_angstrom": {"Hf": [[8.85, 1.78, 7.91], [6.62, 0.43, 5.23], [7.55, 7.36, 4.72], [4.1, 8.43, 3.23], [0.59, 0.12, 6.07], [0.89, 7.91, 4.21], [5.91, 5.5, 1.26], [5.62, 1.48, 8.58], [3.72, 0.09, 10.77], [2.0, 8.4, 0.68], [0.35, 10.24, 9.22], [8.59, 2.99, 0.04], [6.14, 4.56, 7.07], [0.72, 4.93, 1.49], [10.47, 7.23, 7.48], [1.51, 2.44, 9.38], [9.66, 10.01, 2.81]], "N": [[8.3, 9.03, 1.3], [7.43, 1.81, 9.54], [9.17, 10.67, 9.03], [1.0, 5.34, 8.21], [7.39, 5.49, 5.47], [9.71, 3.94, 4.61], [7.76, 3.23, 6.86], [0.59, 1.15, 10.54], [0.1, 9.21, 7.19], [2.38, 4.21, 2.61], [7.28, 6.9, 2.51], [9.97, 3.2, 9.13], [0.13, 1.3, 2.67], [9.83, 6.47, 1.14], [5.53, 10.47, 9.92], [1.36, 6.45, 0.12], [2.89, 8.49, 5.18], [5.17, 4.4, 2.93], [9.5, 8.02, 3.58], [0.44, 9.7, 1.27]], "O": [[2.51, 1.0, 1.59], [7.4, 9.37, 5.45], [8.41, 0.5, 3.79], [0.4, 9.87, 4.31], [4.51, 5.07, 10.71], [7.31, 4.34, 0.55], [5.31, 3.42, 8.4], [2.07, 7.91, 2.68], [4.78, 10.24, 4.78], [3.99, 2.21, 4.04], [3.5, 1.62, 9.48], [2.76, 0.1, 6.56], [3.36, 5.93, 4.55], [1.49, 4.34, 5.56], [3.6, 7.52, 9.77], [9.47, 0.65, 6.26], [7.36, 8.86, 8.87], [3.31, 5.62, 7.35], [5.51, 7.53, 4.63], [0.52, 5.83, 3.39], [2.32, 9.79, 9.91], [4.54, 8.91, 7.18], [5.68, 6.57, 7.69], [3.62, 9.36, 1.4], [1.76, 3.96, 10.63], [8.41, 1.4, 1.26], [9.6, 5.05, 7.01], [9.94, 3.64, 1.57], [10.69, 8.17, 9.55], [9.62, 6.0, 9.3], [8.71, 7.59, 6.72], [0.34, 6.53, 5.66], [6.08, 7.56, 0.27], [4.18, 6.6, 2.21], [5.07, 1.23, 6.57], [0.72, 1.09, 7.93], [6.63, 2.28, 4.13], [1.63, 1.71, 5.04], [7.17, 0.47, 7.24], [5.83, 9.25, 2.51], [2.49, 3.21, 7.55], [4.9, 3.79, 5.64]], "Si": [[6.74, 8.31, 1.6], [3.75, 9.73, 5.98], [5.34, 3.24, 4.1], [10.5, 6.84, 10.47], [0.86, 0.57, 1.28], [2.01, 4.69, 7.05], [10.22, 4.69, 8.48], [8.88, 7.42, 2.09], [8.57, 4.35, 5.85], [3.67, 5.26, 3.1], [0.23, 5.06, 4.78]], "Zr": [[3.37, 2.09, 6.08], [9.17, 2.31, 3.09], [4.21, 7.0, 6.06], [7.68, 10.57, 10.38], [8.5, 9.57, 7.26], [5.47, 8.18, 9.05], [2.95, 5.63, 9.71], [2.11, 2.27, 3.14]]}}, "density": {"method": "The volume that VASP's r²SCAN+rVV10 gave after the learned potential's quench.", "known_error": "It was 4% from the measured density (root mean square) in 45 oxide glasses and dense films.", "g_per_cm3": 6.66}, "thermal_conductivity": {"method": "Calculated by the harmonic theory of Allen and Feldman, in r²SCAN+rVV10 without spin, by our plane-wave PAW DFT code. That relaxed the cell's atoms again at its volume, to 0.003 eV/Å, and found its force constants by perturbation theory, at 500 eV and Γ. They were interpolated to 4×4×4 wavevectors, with the long-ranged forces of the Born charges. A mode's diffusivity sums its couplings to the others by the heat flux, and we gave that sum's delta function a Gaussian's standard deviation of 1.3 meV, which is four spacings of the lower half of the modes. The modes have Bose–Einstein statistics, and the structure is frozen at every temperature. Anharmonicity, the long free paths of sound waves, any electrons' heat and a film's interfaces are left out.", "known_error": "It usually reads low, and it failed its check on films. For about 55 bulk oxide glasses at room temperature, it gave a median 0.8 of the measured value, and 0.65 to 1.1 for eight in ten. About a quarter of those were measured as diffusivities, which we multiplied by our own heat capacities. For 19 oxide and nitride films the median was 0.8 too, but that range was 0.5 to 1.6, and it predicted the changes between one laboratory's films no better than assuming none. In–Zn and In–Ga–Zn oxides read 0.45 to 0.75, and no oxide of Hf or Zr could be checked. Other temperatures are nearly unchecked, and the cold values can be much lower still, as Si₃N₄'s was at 100 K.", "at_300_k_w_per_m_k": 0.73, "along_x_y_and_z_at_300_k_w_per_m_k": [0.724, 0.769, 0.696], "by_temperature_w_per_m_k": {"100 K": 0.352, "150 K": 0.489, "200 K": 0.594, "250 K": 0.672, "300 K": 0.73, "400 K": 0.806, "500 K": 0.85, "600 K": 0.877}}, "dielectric_response": {"method": "Perturbation theory in r²SCAN+rVV10 by our DFT code, on a shifted 2×2×2 mesh, with the ions' part from the harmonic modes at Γ. One soft mode can dominate that part in a cell.", "known_error": "These weren't themselves checked against measurements. In 356 oxide cells both constants were a median 2% above those of a method in VASP, whose static constant erred by about 25% against measured oxides. That one was 1.6 to 1.8 times too high for five of nine films with much La or Zr, and only 0.4 to 0.6 of the four highest measured constants, those of Nb₂O₅, SrTa₂O₆, LaLuO₃ and a bismuth borate.", "electronic_dielectric_constant": 4.62, "static_dielectric_constant": 18.2, "mean_born_charges_e": {"Hf": 4.92, "N": -2.85, "O": -2.43, "Si": 3.28, "Zr": 4.94}}, "run_times": ["r²SCAN+rVV10 relaxation, perturbation theory with a field and Allen–Feldman sums in our DFT code (98 atoms): 594 s on 16 vCPUs (AMD EPYC)."]}